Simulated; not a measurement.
{"formula": "HfPdCuIn", "space_group": "F-43m", "property": "relaxed structure and formation energy", "method": {"name": "r²SCAN", "program": "dft", "known_error": "On alloys and other crystals with few anions or none in our tests, it missed measured formation enthalpies by 0.05 eV per atom and volumes by 1.5% on average. Its competing phases and elements may have used any of our builds. Put on one zero, their energies agreed within 0.13 meV per atom in nine of ten, but about one magnetic run in fifty ended in another state."}, "notes": ["A learned potential took the relaxation's first steps, and DFT finished it. No distortion of lower symmetry was looked for, except any that an order of spins or orbitals brings, so the crystal may be unstable against one.", "The values with spin–orbit coupling rest on a further run, with no atom moved. All the others leave it out.", "The hull is built from a list of measured and predicted phases of these elements, in the same method. Most of those were relaxed by a learned potential and then loosely by DFT, which in a few left the potential's cell as it was.", "In our tests the cohesive energies of 22 transition metals missed by 0.4 eV per atom on average, and a compound carries its elements' errors in proportion.", "The states at the Fermi level are averaged over about 0.1 eV.", "Our list of phases has no other structure of this formula, so none was compared."], "values": {"formation_energy_eV_per_atom": -0.481, "energy_above_hull_meV_per_atom": 0, "cohesive_energy_eV_per_atom": 4.67, "band_gap_eV": 0.0, "states_at_fermi_level_per_eV_per_atom": 0.36, "unenhanced_sommerfeld_coefficient_mJ_per_K2_per_mol_of_atoms": 0.85, "density_g_per_cm3": 11.43, "volume_Å3_per_atom": 16.83, "magnetic_order": "none", "formation_energy_with_spin_orbit_eV_per_atom": -0.481, "band_gap_with_spin_orbit_eV": 0.0, "states_at_fermi_level_with_spin_orbit_per_eV_per_atom": 0.36, "dimensions_of_bonding": 3, "is_polar": false, "nearest_neighbours_Å": {"Hf–Cu": 2.8, "Hf–Pd": 2.8, "Pd–In": 2.8}, "neighbours": {"Hf": "4 Pd at 2.80 Å, 4 Cu at 2.80 Å and 6 In at 3.23 Å", "Pd": "4 Hf at 2.80 Å, 4 In at 2.80 Å and 6 Cu at 3.23 Å", "Cu": "4 Hf at 2.80 Å, 4 In at 2.80 Å and 6 Pd at 3.23 Å", "In": "4 Pd at 2.80 Å, 4 Cu at 2.80 Å and 6 Hf at 3.23 Å"}, "lowest_mixture_of_other_formulas": [{"formula": "HfPdIn", "space_group": "P-62c", "share_of_atoms": 0.45, "formation_energy_eV_per_atom": -0.609, "structure_is_by_analogy": true}, {"formula": "HfPdCu4", "space_group": "F-43m", "share_of_atoms": 0.3, "formation_energy_eV_per_atom": -0.333, "structure_is_from": "OQMD"}, {"formula": "Pd2In3", "space_group": "P-3m1", "share_of_atoms": 0.125, "formation_energy_eV_per_atom": -0.556, "structure_is_from": "the Materials Project"}, {"formula": "Hf2Cu2In", "space_group": "P4_2/mnm", "share_of_atoms": 0.125, "formation_energy_eV_per_atom": -0.283, "structure_is_from": "the Materials Project"}], "energy_above_that_mixture_meV_per_atom": -3}, "structure": {"cell": {"a": 6.457}, "sites": [["Hf", "4a", 0, 0, 0], ["Pd", "4c", 0.25, 0.25, 0.25], ["Cu", "4d", 0.75, 0.75, 0.75], ["In", "4b", 0.5, 0.5, 0.5]], "relaxed_in": "r²SCAN", "before_relaxation": {"source": "a calculated one, made by putting other elements into a structure from the Materials Project or the Crystallography Open Database and relaxing it with the learned potential PET-OMat", "space_group": "F-43m", "cell": {"a": 6.496}, "sites": [["Hf", "4a", 0, 0, 0], ["Pd", "4c", 0.25, 0.25, 0.25], ["Cu", "4d", 0.75, 0.75, 0.75], ["In", "4b", 0.5, 0.5, 0.5]]}}, "notes_on_the_results": {"notes": ["The formation energy is relative to hcp Hf, fcc Pd (ferromagnetic in r²SCAN, unlike the real metal; the moments lower that metal by about 10 meV per Pd atom), fcc Cu and tetragonal In.", "The relaxed crystal is itself among the listed phases, one from Alexandria.", "No lower state came from starting with parallel spins."]}, "run_times": {"relaxation_and_ground_state": ["The learned potential PET-MAD, first guess at the structure, which DFT may not use (4 atoms): 11 s on 4 vCPUs (Intel Xeon).", "r²SCAN single point, 4 runs (4 atoms): from 5 s (8×8×8 k-mesh, light settings) to 9 s (8×8×8 k-mesh, spin-polarised, light settings) on 4 vCPUs (Intel Xeon), summing to 28 s.", "r²SCAN relaxation, 2 runs (4 atoms, 4 steps): 11 s (8×8×8 k-mesh) and 28 s (15×15×15 k-mesh) on 4 vCPUs (Intel Xeon).", "r²SCAN single point with band energies (4 atoms, 9×9×9 k-mesh, bands at 132 k-points): 12 s on 4 vCPUs (AMD EPYC).", "r²SCAN single point with density of states (4 atoms, 13×13×13 k-mesh): 9 s on 4 vCPUs (AMD EPYC).", "r²SCAN+SOC single point with density of states (4 atoms, 13×13×13 k-mesh): 23 s on 4 vCPUs (AMD EPYC 9R45).", "Together these used 8.1 vCPU-minutes."]}}